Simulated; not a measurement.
{"material": "Fddd TiSi₂(111) on Fd-3m TiW(110) [bcc (110)]", "family": "joints between two conductors", "design": {"substrate": "TiW", "film": "TiSi2", "fit": 1}, "method": "One abrupt interface between two stoichiometric slabs in vacuum, at 0 K, with the film strained to the substrate. Indices are on the axes of each space group's standard setting. Each crystal was relaxed beforehand in r²SCAN+rVV10 in VASP. The learned potential PET-MAD ranked its faces and endings, and with D3 chose the arrangement, and but for magnetic metals and some other magnets set the film's thinning and inner displacements and each slab's far face, which DFT holds as they are. r²SCAN+rVV10 in our DFT code (PAW, 480 eV, dipole correction) relaxed up to 6 Å on each side of the interface, and the same atoms of each slab alone, for up to three pairs of endings. The values are those of the pair with the highest work of separation less the cost of its two cuts, which is the potential's less what the bare slabs gain in DFT.", "check_against_measurements": {"summary": "The works were compared with published values for 30 pairs. The 6 pairs of solid elements, whose values rest on estimated surface energies, were 0.27 J/m² off (root mean square), but the 24 of a metal on a carbide, nitride or boride, mostly measured as liquid drops and then raised by 28% (the median by which the solid metals' calculated surface energies exceed their liquids' measured surface tensions), were 1.3 J/m² too high on average, and their differences hardly beat predicting none (1.15 against 1.26 J/m²). The work functions of 41 faces, nearly all of elements, were 0.31 eV off, and 0.11 eV too low on average. Works between other compounds, and the distance, are unchecked. About a fifth of the library was added after this comparison: most of its magnets, ordered alloys and semimetals, every crystal of over 24 atoms, and those with Pr, Nd or a noble gas.", "properties": {"work of separation": {"bar": "missed, with an error in a change of 1.18 J/m², against a bar of 0.45 and 1.44 for predicting no change", "least_change_taken_as_resolved": "1.45 J/m²"}, "contact potential": {"bar": "missed, with an error in a change of 0.41 eV, against a bar of 0.30 and 0.82 for predicting no change", "least_change_taken_as_resolved": "0.45 eV"}}}, "warnings": ["TiW is a small ordered cell, which stands for a crystal whose mixed atoms are usually disordered.", "Nothing tests how far the two crystals would react in time, or whether this interface could be grown. Other faces, endings or oxygen contents can give very different values."], "caution": "Some of these results are doubtful; see the notes after them.", "substrate": {"formula": "TiW", "space_group": "Fd-3m", "lattice_lengths_A": [6.341, 6.341, 6.341], "face": "(110)", "cells_in_the_ending": 1, "outer_planes_before_relaxing": "Ti₂W₂, Ti₂W₂ at 2.2 Å", "on_the_relaxed_bare_face": "each element's outermost atom lies at a depth of 0.0 Å for Ti and 0.2 Å for W", "bare_work_function_eV": 4.62}, "film": {"formula": "TiSi2", "space_group": "Fddd", "lattice_lengths_A": [4.777, 8.226, 8.508], "face": "(111)", "cells_in_the_ending": 1, "outer_planes_before_relaxing": "Si, Si at 0.9 Å, Ti at 1.3 Å, Ti at 2.2 Å (the cut goes through a plane of Si₂, and leaves it partly filled, with Si)", "on_the_relaxed_bare_face": "each element's outermost atom lies at a depth of 0.0 Å for Si and 1.0 Å for Ti", "note": "The lattice lengths are the unstrained crystal's, and the bare levels the strained film's.", "bare_work_function_eV": 4.6}, "fit": "5 cells of TiSi₂(111) on 4 of TiW(110), with [2-1-1] along [1-1-2], in 113.7 Å² and 216 atoms; the film is strained by +4.0% and −2.8% in the plane and −0.2% along its normal", "values": {"work_of_separation_J_per_m2": 3.79, "shortest_distance_across_A": 2.37, "contact_potential_eV": -0.03}, "standard_errors": {}, "definitions": {"work_of_separation_J_per_m2": "The energy to part the interface into two relaxed slabs, with the film still strained.", "shortest_distance_across_A": "The shortest distance between an atom of the substrate and one of the film.", "contact_potential_eV": "The film's work function less the substrate's, on the bare faces that join."}, "search": ["the learned potential PET-MAD, with D3's dispersion, relaxed 32 placings, and has a work of separation of 4.29 J/m² for this one", "TiW ends, before relaxing and in one cell of its face, in Ti₂W₂, Ti₂W₂ at 2.2 Å", "TiSi₂ ends, before relaxing and in one cell of its face, in Si, Si at 0.9 Å, Ti at 1.3 Å, Ti at 2.2 Å (the cut goes through a plane of Si₂, and leaves it partly filled, with Si)", "TiW's indices are on its ordered cell's axes, and its (110) is the (110) face of its parent bcc"], "other_endings": [], "bonding": "shortest distance across 2.37 Å (Si–Ti, the film's atom first); contacts within 1.17 times their covalent radii and 0.7 Å of both atoms' shortest: Si–Ti 16.7 per nm² at 2.37–3.11 Å, Si–W 13.2 per nm² at 2.41–3.16 Å, Ti–Ti 3.5 per nm² at 2.72–3.12 Å, Ti–W 1.8 per nm² at 2.84–2.85 Å", "structure": {"cell_A": [[4.484, 6.341, 0.0], [-13.452, 6.341, 0.0], [0.0, 0.0, 40.32]], "symbols": "Ti Ti W W Ti Ti W W Ti Ti W W Ti Ti W W Ti Ti W W Ti Ti W W Ti Ti W W Ti Ti W W Ti Ti W W Ti Ti W W Ti Ti W W Ti Ti W W Ti Ti W W Ti Ti W W Ti Ti W W Ti Ti W W Ti Ti W W Ti Ti W W Ti Ti W W Ti Ti W W Ti Ti W W Ti Ti W W Ti Ti W W Ti Ti W W Si Si Ti Ti Si Si Si Si Ti Ti Si Si Si Si Ti Ti Si Si Si Si Ti Ti Si Si Si Si Ti Ti Si Si Si Si Ti Ti Si Si Si Si Ti Ti Si Si Si Si Ti Ti Si Si Si Si Ti Ti Si Si Si Si Ti Ti Si Si Si Si Ti Ti Si Si Si Si Ti Ti Si Si Si Si Ti Ti Si Si Si Si Ti Ti Si Si Si Si Ti Ti Si Si Si Si Ti Ti Si Si Si Si Ti Ti Si Si Si Si Ti Ti Si Si Si Si Ti Ti Si Si Si Si Ti Ti Si Si", "substrate_atoms": 96, "positions_from_the_learned_potential_A": [[-8.97, 11.12, 6.79], [-6.72, 9.49, 6.78], [-6.72, 6.34, 6.96], [-8.97, 7.92, 6.97], [-6.73, 7.93, 9.07], [-8.97, 6.34, 9.07], [-8.97, 9.52, 9.03], [-6.73, 11.09, 9.03], [-8.97, 11.1, 11.29], [-6.73, 9.51, 11.29], [-6.73, 6.34, 11.29], [-8.97, 7.93, 11.29], [-6.72, 7.92, 13.52], [-8.97, 6.34, 13.52], [-8.98, 9.49, 13.52], [-6.74, 11.09, 13.51], [-8.98, 11.1, 15.74], [-6.73, 9.47, 15.72], [-6.7, 6.36, 15.77], [-8.97, 7.88, 15.77], [-6.73, 8.05, 18.04], [-8.9, 6.16, 17.99], [-9.02, 9.41, 17.95], [-6.83, 11.09, 17.87], [-8.97, 4.78, 6.79], [-2.24, 9.49, 6.78], [-2.24, 6.34, 6.96], [-4.48, 7.92, 6.97], [-2.24, 7.93, 9.07], [-4.48, 6.34, 9.07], [-4.49, 9.52, 9.03], [-6.73, 4.75, 9.03], [-8.97, 4.76, 11.29], [-6.73, 3.17, 11.29], [-2.24, 6.34, 11.29], [-4.48, 7.93, 11.29], [-2.22, 7.93, 13.53], [-4.47, 6.36, 13.54], [-4.47, 9.51, 13.51], [-6.71, 4.77, 13.52], [-8.96, 4.77, 15.72], [-6.69, 3.2, 15.73], [-2.2, 6.36, 15.79], [-4.44, 7.93, 15.77], [-2.08, 8.08, 17.96], [-4.4, 6.51, 18.11], [-4.37, 9.54, 17.9], [-6.63, 4.73, 17.92], [0.0, 4.78, 6.79], [-11.21, 9.49, 6.78], [-11.21, 6.34, 6.96], [-0.0, 1.57, 6.97], [-11.21, 7.93, 9.07], [-8.97, 12.68, 9.07], [-0.0, 3.18, 9.03], [2.24, 4.75, 9.03], [0.0, 4.76, 11.29], [2.24, 3.17, 11.29], [-11.21, 6.34, 11.29], [0.0, 1.59, 11.29], [-11.22, 7.92, 13.53], [-0.02, 0.01, 13.53], [0.0, 3.17, 13.53], [2.24, 4.75, 13.52], [0.02, 4.75, 15.81], [-11.21, 9.45, 15.75], [-11.24, 6.33, 15.74], [-0.0, 1.59, 15.79], [-11.24, 7.7, 18.1], [4.42, 6.34, 18.11], [0.07, 3.22, 18.03], [2.28, 4.72, 17.84], [-4.48, 4.78, 6.79], [-2.24, 3.15, 6.78], [2.24, 6.34, 6.96], [-0.0, 7.92, 6.97], [-2.24, 1.59, 9.07], [-0.0, 6.34, 9.07], [-4.49, 3.18, 9.03], [-2.24, 4.75, 9.03], [-4.48, 4.76, 11.29], [-2.24, 3.17, 11.29], [2.24, 6.34, 11.29], [0.0, 7.93, 11.29], [-2.24, 1.6, 13.52], [0.01, 6.34, 13.54], [-4.48, 3.19, 13.52], [-2.23, 4.78, 13.54], [-4.45, 4.82, 15.8], [-2.24, 3.23, 15.74], [2.25, 6.36, 15.72], [0.02, 7.95, 15.78], [-2.26, 1.82, 17.83], [0.07, 6.33, 18.06], [-4.46, 3.28, 18.03], [-2.25, 4.75, 18.02], [-2.52, 9.49, 33.54], [-5.29, 6.64, 32.91], [-9.31, 7.96, 32.59], [-7.45, 5.45, 31.78], [-6.9, 8.02, 31.19], [-5.05, 5.51, 30.44], [-9.05, 6.77, 30.2], [-7.25, 4.34, 29.21], [-6.64, 6.85, 28.9], [-9.28, 8.15, 28.0], [-8.7, 5.62, 27.68], [-6.88, 8.18, 26.74], [-6.39, 5.65, 26.48], [-9.05, 6.94, 25.54], [-8.47, 4.41, 25.22], [-6.63, 6.97, 24.29], [-6.04, 4.39, 24.08], [-8.69, 5.78, 23.01], [-8.23, 8.37, 22.79], [-6.4, 5.64, 22.05], [-5.84, 8.23, 21.58], [-8.36, 4.59, 20.63], [-8.55, 7.62, 19.89], [-6.5, 6.27, 19.81], [1.97, 5.69, 33.54], [-0.81, 2.83, 32.91], [-4.83, 4.15, 32.59], [-2.97, 1.65, 31.78], [-2.42, 4.21, 31.19], [-0.57, 1.7, 30.44], [-4.57, 2.97, 30.2], [1.72, 6.88, 29.21], [-2.15, 3.04, 28.9], [-4.8, 4.34, 28.0], [0.26, 8.15, 27.68], [-2.39, 4.37, 26.74], [-1.91, 1.84, 26.48], [-4.56, 3.14, 25.54], [0.5, 6.95, 25.22], [-2.15, 3.17, 24.3], [2.94, 6.98, 24.0], [0.27, 8.33, 23.06], [-3.72, 4.46, 22.81], [-1.92, 1.97, 21.87], [-1.31, 4.56, 21.47], [0.35, 7.27, 20.69], [-3.16, 3.26, 20.19], [2.39, 6.59, 19.55], [-2.52, 4.42, 33.54], [-0.81, 7.91, 32.91], [-4.83, 9.22, 32.59], [-2.97, 6.72, 31.78], [-2.42, 9.28, 31.19], [-0.57, 6.78, 30.44], [-4.57, 8.04, 30.2], [-2.77, 5.61, 29.21], [-2.15, 8.12, 28.9], [-4.8, 9.42, 28.0], [-4.22, 6.88, 27.68], [-2.39, 9.45, 26.74], [-1.91, 6.92, 26.48], [-4.56, 8.21, 25.54], [-3.99, 5.68, 25.22], [-2.16, 8.24, 24.32], [-1.54, 5.68, 24.02], [-4.22, 6.99, 23.07], [-3.72, 9.53, 22.76], [-1.95, 7.06, 22.04], [-5.78, 3.23, 21.37], [-4.08, 5.64, 20.67], [-3.63, 8.31, 20.12], [-1.89, 6.44, 19.76], [-7.0, 8.22, 33.54], [-9.77, 5.37, 32.91], [-0.34, 0.35, 32.59], [-7.45, 10.52, 31.78], [-11.38, 6.75, 31.19], [-5.05, 10.58, 30.44], [-9.05, 11.85, 30.2], [-7.25, 9.41, 29.21], [-11.12, 5.58, 28.9], [-0.31, 0.54, 28.0], [-8.7, 10.69, 27.68], [-11.36, 6.91, 26.74], [-6.39, 10.72, 26.48], [-9.05, 12.02, 25.54], [-8.47, 9.48, 25.22], [-11.09, 5.73, 24.32], [-6.02, 9.51, 23.99], [-8.63, 10.87, 23.11], [-12.68, 7.07, 22.79], [-6.33, 10.97, 21.94], [-10.29, 7.19, 21.57], [-8.41, 9.91, 20.67], [-12.03, 5.94, 20.15], [-6.02, 9.88, 19.8], [-11.48, 6.96, 33.54], [-9.77, 10.44, 32.91], [-0.34, 5.42, 32.59], [1.51, 2.92, 31.78], [2.07, 5.48, 31.19], [-9.54, 9.31, 30.44], [-0.08, 4.24, 30.2], [-11.74, 8.15, 29.21], [2.33, 4.31, 28.9], [-0.31, 5.61, 28.0], [0.26, 3.08, 27.68], [2.09, 5.64, 26.74], [-10.87, 9.45, 26.48], [-0.08, 4.41, 25.54], [0.5, 1.88, 25.22], [2.33, 4.47, 24.32], [-10.49, 8.25, 24.06], [0.25, 3.24, 23.04], [0.73, 5.79, 22.78], [-10.84, 9.62, 22.11], [3.26, 5.76, 21.59], [0.42, 2.0, 20.57], [0.83, 4.72, 20.09], [-10.81, 9.45, 19.8]], "relaxed_positions_A": [[-8.97, 11.12, 6.79], [-6.72, 9.49, 6.78], [-6.72, 6.34, 6.96], [-8.97, 7.92, 6.97], [-6.73, 7.93, 9.07], [-8.97, 6.34, 9.07], [-8.97, 9.52, 9.03], [-6.73, 11.09, 9.03], [-8.97, 11.1, 11.29], [-6.73, 9.51, 11.29], [-6.73, 6.34, 11.29], [-8.97, 7.93, 11.29], [-6.72, 7.9, 13.52], [-8.97, 6.32, 13.53], [-8.98, 9.49, 13.51], [-6.74, 11.07, 13.51], [-8.99, 11.08, 15.72], [-6.75, 9.42, 15.72], [-6.73, 6.35, 15.78], [-9.0, 7.83, 15.78], [-6.75, 8.06, 18.1], [-9.02, 6.08, 18.19], [-9.05, 9.36, 17.94], [-6.93, 11.05, 17.79], [-8.97, 4.78, 6.79], [-2.24, 9.49, 6.78], [-2.24, 6.34, 6.96], [-4.48, 7.92, 6.97], [-2.24, 7.93, 9.07], [-4.48, 6.34, 9.07], [-4.49, 9.52, 9.03], [-6.73, 4.75, 9.03], [-8.97, 4.76, 11.29], [-6.73, 3.17, 11.29], [-2.24, 6.34, 11.29], [-4.48, 7.93, 11.29], [-2.22, 7.92, 13.54], [-4.48, 6.35, 13.55], [-4.47, 9.51, 13.53], [-6.72, 4.75, 13.53], [-8.99, 4.73, 15.76], [-6.7, 3.21, 15.74], [-2.2, 6.37, 15.79], [-4.45, 7.91, 15.79], [-2.04, 8.1, 18.0], [-4.39, 6.55, 18.18], [-4.38, 9.48, 17.93], [-6.66, 4.71, 17.94], [0.0, 4.78, 6.79], [-11.21, 9.49, 6.78], [-11.21, 6.34, 6.96], [-0.0, 1.57, 6.97], [-11.21, 7.93, 9.07], [-8.97, 12.68, 9.07], [-0.0, 3.18, 9.03], [2.24, 4.75, 9.03], [0.0, 4.76, 11.29], [2.24, 3.17, 11.29], [-11.21, 6.34, 11.29], [0.0, 1.59, 11.29], [-11.22, 7.9, 13.53], [-0.03, 0.0, 13.5], [-0.0, 3.18, 13.53], [2.24, 4.74, 13.51], [-0.01, 4.74, 15.8], [-11.22, 9.44, 15.73], [-11.26, 6.31, 15.72], [-0.03, 1.57, 15.78], [-11.29, 7.69, 18.04], [4.38, 6.31, 18.1], [0.06, 3.2, 18.05], [2.27, 4.67, 17.85], [-4.48, 4.78, 6.79], [-2.24, 3.15, 6.78], [2.24, 6.34, 6.96], [-0.0, 7.92, 6.97], [-2.24, 1.59, 9.07], [-0.0, 6.34, 9.07], [-4.49, 3.18, 9.03], [-2.24, 4.75, 9.03], [-4.48, 4.76, 11.29], [-2.24, 3.17, 11.29], [2.24, 6.34, 11.29], [0.0, 7.93, 11.29], [-2.26, 1.6, 13.55], [0.01, 6.34, 13.53], [-4.48, 3.19, 13.52], [-2.24, 4.77, 13.54], [-4.46, 4.84, 15.8], [-2.26, 3.23, 15.75], [2.23, 6.34, 15.72], [0.01, 7.95, 15.75], [-2.26, 1.83, 17.85], [0.09, 6.29, 18.09], [-4.47, 3.32, 18.03], [-2.24, 4.75, 18.04], [-2.52, 9.55, 33.62], [-5.29, 6.7, 33.0], [-9.31, 8.02, 32.67], [-7.46, 5.51, 31.86], [-6.9, 8.08, 31.28], [-5.06, 5.57, 30.52], [-9.06, 6.84, 30.28], [-7.25, 4.4, 29.3], [-6.64, 6.91, 28.99], [-9.28, 8.21, 28.08], [-8.71, 5.68, 27.76], [-6.88, 8.24, 26.82], [-6.39, 5.71, 26.57], [-9.05, 7.01, 25.62], [-8.47, 4.47, 25.31], [-6.62, 7.02, 24.36], [-6.05, 4.46, 24.15], [-8.66, 5.84, 23.07], [-8.19, 8.39, 22.81], [-6.34, 5.71, 22.11], [-5.81, 8.29, 21.51], [-8.27, 4.58, 20.7], [-8.34, 7.6, 20.03], [-6.39, 6.21, 19.85], [1.96, 5.75, 33.62], [-0.81, 2.9, 33.0], [-4.83, 4.21, 32.67], [-2.97, 1.71, 31.86], [-2.42, 4.27, 31.28], [-0.57, 1.76, 30.52], [-4.57, 3.03, 30.28], [1.71, 6.94, 29.3], [-2.16, 3.1, 28.99], [-4.8, 4.41, 28.08], [0.26, 8.21, 27.76], [-2.4, 4.44, 26.82], [-1.91, 1.9, 26.57], [-4.57, 3.2, 25.62], [0.5, 7.01, 25.31], [-2.13, 3.2, 24.37], [2.93, 7.03, 24.07], [0.29, 8.37, 23.13], [-3.71, 4.5, 22.88], [-1.92, 2.0, 21.92], [-1.3, 4.57, 21.55], [0.41, 7.25, 20.75], [-3.16, 3.28, 20.21], [2.42, 6.56, 19.57], [-2.52, 4.48, 33.62], [-0.81, 7.97, 33.0], [-4.83, 9.29, 32.67], [-2.97, 6.78, 31.86], [-2.42, 9.35, 31.28], [-0.57, 6.84, 30.52], [-4.57, 8.1, 30.28], [-2.77, 5.67, 29.3], [-2.16, 8.18, 28.99], [-4.8, 9.48, 28.08], [-4.22, 6.95, 27.76], [-2.4, 9.51, 26.82], [-1.91, 6.98, 26.57], [-4.57, 8.27, 25.62], [-3.99, 5.74, 25.31], [-2.15, 8.28, 24.38], [-1.56, 5.74, 24.07], [-4.21, 7.05, 23.11], [-3.7, 9.56, 22.82], [-1.93, 7.12, 22.05], [-5.76, 3.27, 21.41], [-3.99, 5.67, 20.73], [-3.51, 8.31, 20.2], [-1.78, 6.42, 19.79], [-7.0, 8.29, 33.62], [-9.78, 5.43, 33.0], [-0.34, 0.41, 32.67], [-7.46, 10.59, 31.86], [-11.39, 6.81, 31.28], [-5.06, 10.64, 30.52], [-9.06, 11.91, 30.28], [-7.25, 9.48, 29.3], [-11.12, 5.64, 28.99], [-0.32, 0.6, 28.08], [-8.71, 10.75, 27.76], [-11.36, 6.97, 26.82], [-6.39, 10.78, 26.57], [-9.05, 12.08, 25.62], [-8.47, 9.55, 25.31], [-11.08, 5.77, 24.37], [-6.04, 9.56, 24.04], [-8.6, 10.89, 23.14], [-12.68, 7.08, 22.84], [-6.29, 11.0, 21.95], [-10.27, 7.2, 21.57], [-8.38, 9.97, 20.65], [-11.88, 5.95, 20.05], [-5.95, 10.05, 19.75], [-11.49, 7.02, 33.62], [-9.78, 10.51, 33.0], [-0.34, 5.48, 32.67], [1.51, 2.98, 31.86], [2.06, 5.54, 31.28], [-9.54, 9.37, 30.52], [-0.09, 4.3, 30.28], [-11.74, 8.21, 29.3], [2.33, 4.37, 28.99], [-0.32, 5.67, 28.08], [0.26, 3.14, 27.76], [2.09, 5.7, 26.82], [-10.88, 9.51, 26.57], [-0.08, 4.47, 25.62], [0.5, 1.94, 25.31], [2.35, 4.49, 24.37], [-10.51, 8.28, 24.09], [0.26, 3.25, 23.1], [0.75, 5.82, 22.87], [-10.82, 9.65, 22.12], [3.22, 5.78, 21.67], [0.41, 1.94, 20.56], [0.84, 4.69, 20.12], [-10.78, 9.36, 19.82]], "largest_force_eV_per_A": 0.031}, "notes_on_the_results": {"warnings": ["The joined cell has rearranged, moving an atom of Si in TiSi₂ by 1.7 Å, and another search could end elsewhere."]}, "run_times": ["structure search with the learned potential PET-MAD and D3 (216 atoms): 452 s on 16 vCPUs (AMD EPYC).", "r²SCAN+rVV10 relaxation of a slab in our DFT code, 3 runs (96 to 216 atoms): 148 to 1,159 s each on 16 vCPUs (AMD EPYC).", "r²SCAN+rVV10 single point of a slab in our DFT code, 3 runs (96 to 216 atoms): 158 to 456 s each on 16 vCPUs (AMD EPYC, Intel Xeon)."]}